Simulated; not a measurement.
{"formula": "Cs3Mn2Cl2F5", "space_group": "I4/mmm", "property": "relaxed structure and formation energy", "method": {"name": "r²SCAN+U (U = 1.7 eV on Mn)", "program": "our DFT code", "known_error": "On oxides and halides with a U in our tests, it missed measured formation enthalpies by 0.03 eV per atom and volumes by 1% on average. Its competing phases and elements may have used any of our builds. Put on one zero, their energies agreed within 0.13 meV per atom in nine of ten, but about one magnetic run in fifty ended in another state."}, "notes": ["A learned potential took the relaxation's first steps, and DFT finished it. No distortion of lower symmetry was looked for, except any that an order of spins or orbitals brings, so the crystal may be unstable against one.", "The hull is built from a list of measured and predicted phases of these elements, in the same method. Most of those were relaxed by a learned potential and then loosely by DFT, which in a few left the potential's cell as it was.", "The energies of the metals with a U, and of O₂, F₂ and Cl₂, each have a shift that is fitted to measured formation enthalpies.", "In our tests on fluorides of Cr and Co, the method favoured the metal's higher valence by about 0.2 eV per metal atom, which bears on the energy above the hull.", "A label such as Cs1 counts that element's sites, in the structure's order.", "The formation energy is relative to bcc Cs, Mn's fitted energy, Cl₂'s fitted energy and F₂'s fitted energy.", "Our list of phases has no other structure of this formula, so none was compared.", "Its gap is called direct or indirect in the zone of the magnetic cell, which is twice as large as the crystal's primitive cell and folds its bands.", "In our tests on five chlorides and bromides, the gap in r²SCAN with a U was up to 1.5 eV too narrow. We have tested no fluoride, whose gap may be several eV too narrow.", "r²SCAN+U can choose the wrong magnetic order, or give one to a crystal that really has none."], "values": {"formation_energy_eV_per_atom": -2.693, "energy_above_hull_meV_per_atom": 54, "band_gap_eV": 4.91, "gap_is_direct": false, "least_direct_gap_eV": 4.97, "density_g_per_cm3": 4.35, "volume_Å3_per_atom": 21.46, "magnetic_order": "antiferromagnetic", "kind_of_order_is_decided_in_this_method": true, "net_moment_μB_per_formula_unit": 0.0, "dimensions_of_bonding": 3, "is_polar": false, "nearest_neighbours_Å": {"Mn–F": 2.09, "Mn–Cl": 2.51, "Cs–F": 3.08}, "neighbours": {"Cs1": "12 F (8 at 3.08 and 4 at 3.22 Å) [CsF₁₂ cuboctahedron]", "Cs2": "4 F at 3.11 Å and 5 Cl (4 at 3.25 and 1 at 3.62 Å)", "Mn": "5 F (1 at 2.09 and 4 at 2.28 Å) and 1 Cl at 2.51 Å [MnF₅Cl octahedron]", "Cl": "1 Mn at 2.51 Å and 5 Cs (4 at 3.25 and 1 at 3.62 Å)", "F1": "2 Mn at 2.09 Å (180° apart) and 4 Cs at 3.22 Å", "F2": "2 Mn at 2.28 Å (179° apart) and 4 Cs (2 at 3.08 and 2 at 3.11 Å)"}, "shortest_distances_of_other_pairs_Å": {"Cs–Mn": 3.84}, "lowest_mixture_of_other_formulas": [{"formula": "CsMnF3", "space_group": "P6_3/mmc", "share_of_atoms": 0.694, "formation_energy_eV_per_atom": -3.022, "structure_is_from": "the Materials Project"}, {"formula": "Cs2MnCl4", "space_group": "I4/mmm", "share_of_atoms": 0.194, "formation_energy_eV_per_atom": -2.053, "structure_is_from": "the Materials Project"}, {"formula": "CsCl", "space_group": "Pm-3m", "share_of_atoms": 0.111, "formation_energy_eV_per_atom": -2.236, "structure_is_from": "the Materials Project"}], "energy_above_that_mixture_meV_per_atom": 54}, "structure": {"cell": {"a": 4.556, "c": 24.815}, "sites": [["Cs", "2a", 0, 0, 0], ["Cs", "4e", 0, 0, 0.1689], ["Mn", "4e", 0, 0, 0.4159], ["Cl", "4e", 0, 0, 0.3147], ["F", "2b", 0, 0, 0.5], ["F", "8g", 0, 0.5, 0.0833]], "relaxed_in": "r²SCAN+U (U = 1.7 eV on Mn)", "before_relaxation": {"source": "a calculated one from the Alexandria database", "space_group": "I4/mmm", "cell": {"a": 4.605, "c": 25.299}, "sites": [["Cs", "2a", 0, 0, 0], ["Cs", "4e", 0, 0, 0.1702], ["Mn", "4e", 0, 0, 0.4161], ["Cl", "4e", 0, 0, 0.3158], ["F", "2b", 0, 0, 0.5], ["F", "8g", 0, 0.5, 0.0837]]}}, "repeats": [{"of": "relaxation and ground state", "report": ["VASP relaxed Cs₃Mn₂Cl₂F₅ again in r²SCAN+U, from our DFT code's structure but with its own starting spins, with VASP's own PAW files. Our DFT code's values are in brackets.", "It has space group I4/mmm, with a = 4.554 Å (4.556 Å), c = 24.829 Å (24.815 Å), and no atom shifted by more than 0.004 Å within the cell.", "Formation energy: −2.682 eV per atom (−2.693).", "Volume: 21.46 Å³ per atom (21.46).", "Gap: 4.79 eV (4.91).", "Net moment: 0.00 μB per formula unit (0.00).", "Largest site moment: 4.24 μB (4.22).", "VASP's U acts within its atomic spheres, on other orbitals than our DFT code's, so the codes differ more than they would without a U. VASP's fitted energies for Mn, Cl and F were matched to our DFT code's results, so the formation energies agree partly by construction.", "Magnetism: antiferromagnetic, with no net moment. Spins are opposed in all of the Mn–Mn pairs at 4.17 Å and in all at 4.55 Å. The pairs that F bridges at over 140° are Mn–F–Mn at 4.17 Å (180°) and 4.55 Å (179°), all opposed. The moments within atomic spheres, whose radii are about 0.4 of each atom's shortest bond and so grow with it, are Mn ±4.24 μB.", "This is the lowest state found from eight collinear starts. On the structure relaxed from parallel spins, rougher runs with fewer k-points give the states these energies in meV per Mn, by the share of Mn–Mn pairs that are opposed: this order (all at 4.17 Å, all at 4.55 Å and half at 8.85 Å), −15.3; none at 4.17 Å, all at 4.55 Å and half at 8.85 Å, −11.8; all at 4.17 Å, half at 4.55 Å and half at 8.85 Å, −9.6; none at 4.17 Å, half at 4.55 Å and half at 8.85 Å, −5.8; parallel, 0. With the full k-points, and relaxed only where that promised a gain, this state lies 13.4 meV per Mn below parallel spins. Relaxing this order promised next to no gain, so its structure is the one to which the parallel start relaxed. The list leaves out further states, from −4.1 up."], "run_times": {"this_calculation": ["The learned potential PET-OMat, finite-difference Hessian to precondition DFT's relaxation (12 atoms): 10 s on 4 vCPUs (AMD EPYC)."]}}], "notes_on_the_results": {"notes": ["Through its 1 Cl and 5 F, Mn shares corners with 5 Mn (Mn–F–Mn 179 to 180°). That count leaves out Cs.", "Occupations of the d shells' natural orbitals, out of 1 for each spin, with U = 1.7 eV on Mn: Mn, majority 1.00 × 4, 0.99 and minority 0.08, 0.06, 0.02 × 3."]}, "run_times": {"relaxation_and_ground_state": ["The learned potential PET-OMat, first guess at the structure, which DFT may not use (12 atoms): 8 s on 4 vCPUs (AMD EPYC).", "Our DFT code, r²SCAN+U single point, 11 runs (spin-polarised): from 14 s (12 atoms, 25 k-points, light settings) to 57 s (24 atoms, 18 k-points, light settings) on 4 vCPUs (Intel Xeon), summing to 4.5 min.", "Our DFT code, r²SCAN+U single point, 3 runs (24 atoms, spin-polarised): from 8 s (36 k-points, light settings) to 26 s (72 k-points) on 16 vCPUs (Intel Xeon), summing to 45 s.", "Our DFT code, r²SCAN+U relaxation (12 atoms, 49 k-points, spin-polarised, 5 steps): 10 s on 16 vCPUs (Intel Xeon).", "Our DFT code, r²SCAN+U single point with band energies, 2 runs (24 atoms, 72 k-points, spin-polarised): 21 s (bands at 18 k-points) and 33 s (bands at 40 k-points) on 16 vCPUs (Intel Xeon).", "Together these used 48 vCPU-minutes."]}}